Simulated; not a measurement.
{"fragment": "F", "formula": "F", "covered_by": "C*, 8 in the cell, or 7.1 a nm²", "face": "Mo(110)", "about": "Part of a network of reactions for the thermal atomic layer deposition of Mo on itself. The slab was cut from the crystal at rev-vdW-DF2's lattice (a = 3.149 Å), and is 6.7 Å thick, with its lowest 50% of atoms held. In rev-vdW-DF2's tests of this slab with Cl, CO and an adatom, a finer k-mesh than the energies' moved an energy of adsorption by up to 0.03 eV (1.5%), a wider cell (where the site was the same) by 0.02 eV (0.8%), and more held layers by 0.02 eV (0.9%), where the percentages are of those energies' mean size. ", "method": "Plane-wave PAW DFT in our DFT code. rev-vdW-DF2 made the structures and vibrations, from starts that learned potentials proposed, and r²SCAN+rVV10, optB88-vdW and RPBE are single points on those structures. optB88-vdW is close kin to rev-vdW-DF2, so their agreement shows little. RPBE has no dispersion, so it binds large fragments too weakly, to the slab and to each other. A star marks what is adsorbed. Energies are electronic, with no zero-point energy unless they say so. PET-MAD ran with D3 dispersion. The slab is Mo64, with its lowest 32 atoms held, in a cell of 1.12 nm² by 22.5 Å, with a dipole correction. Its k-mesh is 2×2 shifted for structures and 3×3 for energies, which are extrapolated from a Gaussian smearing of 0.2 eV. Each energy had a search for lower electronic states. rev-vdW-DF2's also tested for a magnet, and the other methods have spin only where it found one. In a bond or a structure the slab's atoms are marked (s) and the layer's (l), and z is from the slab's highest atom under the layer alone. Atoms count as bonded within 1.22 times the sum of their covalent radii plus 0.1 Å, and hollows of different stacking aren't told apart. Wavenumbers are with the slab held still, so by the reduced mass the stretch of a bond to one of its atoms is too low, by up to about half where that atom is much the lighter. The layer is held still too, so the stretch of a heavy atom's bond to one of its light atoms can be several times too low. The layer's copies are spectators, and whatever the equation names is added to them. Every structure has that same count, which stay whole on the slab but are arranged anew, and its energy is taken against the layer alone, as its own search arranged it, which needn't be the lowest way. What is added can squeeze the spectators into the rest of a small cell, which can cost more than on a wide face at this coverage. Only a metal atom that is added, bare or in a complex, may bond to spectators, and not if one of its ligands is their like. Any other bond to one counts as another species, and so as another step. Whether such a layer would form, or last at a process's temperature, isn't tested here.", "the_layer_alone_in_rev-vdW-DF2": {"copies_by_their_bonds": {"C to 4 Mo": 4, "C to 5 Mo": 3, "C to 3 Mo": 1}, "it_rebuilds_the_face": "It moves atoms of the slab by up to about 1.6 Å."}, "known_errors": ["Against 9 binding energies of H, O and small molecules on Ru, Rh and Ir, derived from measurements, the mean absolute error was 0.33 eV (29% of the mean size) in rev-vdW-DF2, 0.49 (43%) in r²SCAN+rVV10, 0.33 (29%) in optB88-vdW and 0.29 (25%) in RPBE. In rev-vdW-DF2, all of them were too strong. RPBE's error is mostly that of NH₃ and two alkanes, which it binds too weakly or not at all. In rev-vdW-DF2, 7 differences between them of over 0.2 eV (0.61 on average) were 25% off, and 100% had the right sign. So rev-vdW-DF2 missed our pass mark (0.2 eV and 25%, with differences under 50% off and 85% right in sign). Trends between faces are barely tested. No measured case had a halogen, a precursor or a large ligand, or was on Mo or a compound.", "That check is of clean faces. Among spectators only two values were checked, water's binding among O on Ru and CO's barrier to burning among O on Rh (with 0.44 of a layer, against the measured 0.5), and the mean absolute error was 0.18 eV (20% of the mean size) in rev-vdW-DF2, 0.33 (37%) in r²SCAN+rVV10, 0.18 (21%) in optB88-vdW and 0.27 (30%) in RPBE. These are too few for a pass.", "A lower arrangement may exist. A fragment that is no step's reactant has seldom had such a start.", "Of 161 random states and tops on covered faces, a search twice as long from another seed found one lower by over 0.1 eV for 29 (18%), by 1.12 eV at most, and only a higher one for 25. It found one for 1 of the 2 that had none.", "In 14 random cases with no spin in the narrower cells, VASP's r²SCAN+rVV10 gave the saddles' heights over their two ends within 0.008 eV of this program's on average (1.0% of their mean size), and 0.04 eV at worst."], "search": "The learned potential PET-MAD relaxed 56 starts, and then 32 changes to the lowest. Some were set aside, as one of the slab's atoms left its site (1 start). Another learned potential relaxed the lowest again. DFT relaxed 3 of the proposed structures.", "reaction": "F(g) → F*", "its_energy_eV": {"covered": {"rev-vdW-DF2": -5.62, "r²SCAN+rVV10": -5.55, "optB88-vdW": -5.6, "RPBE": -5.24, "range": "0.38 eV, 7% of their mean size (0.07 eV without RPBE)", "signs": "agree"}, "clean": {"rev-vdW-DF2": -5.18, "r²SCAN+rVV10": -5.14, "optB88-vdW": -5.18, "RPBE": -4.61}}, "rise_from_the_clean_face_eV": {"rev-vdW-DF2": -0.43, "r²SCAN+rVV10": -0.41, "optB88-vdW": -0.42, "RPBE": -0.63, "range": "0.22 eV, 47% of their mean size (0.02 eV without RPBE)", "signs": "agree"}, "in_rev-vdW-DF2": {"bonded": "F to 1 Mo", "bonded_on_the_clean_face": "F to 3 Mo", "bonds_to_the_slab_Å": {"F1–Mo(s)": [1.86]}, "bader_charge_e": -0.59, "work_function_eV": {"the_layer_alone": 5.01, "with_it": 5.61}, "wavenumbers_cm-1": "125 139 593", "to_the_nearest_spectators_Å": ["F1–C(l) 3.07", "F1–C(l) 3.12", "F1–C(l) 3.78"], "structure_Å": "F1 0.00 0.00 1.99; Mo(s) -0.01 -0.26 0.15; C(l) 2.17 0.60 -0.09; C(l) -1.28 -1.76 -0.24; C(l) -0.46 2.94 -0.34"}, "notes_on_the_results": {"doubts": ["F*, with the layer, moves an atom of the slab by about 1.71 Å, so it doesn't simply lie on the face as that was cut."]}, "run_times": ["a search for a fragment's layers with the learned potential PET-MAD (82 atoms): 2,179 s on 16 vCPUs (AMD EPYC).", "anneals by molecular dynamics, and relaxations with a learned potential, and not DFT (72 atoms): 104 s on one shared H100.", "relaxations with a learned potential, and not DFT, 2 runs (72 to 73 atoms): 1 to 2 s each on one shared H100.", "rev-vdW-DF2 relaxation of a slab in our DFT code, 8 runs (72 to 73 atoms): 50 to 270 s each on 16 vCPUs (AMD EPYC, Intel Xeon).", "rev-vdW-DF2 single point on a slab in our DFT code, with a search for lower electronic states, 3 runs (72 to 73 atoms): 27 to 535 s each on 16 vCPUs (AMD EPYC, Intel Xeon).", "a search for a fragment's poses with the learned potential PET-MAD (65 atoms): 41 s on 16 vCPUs (AMD EPYC).", "a search for a fragment's poses among spectators with the learned potential PET-MAD (73 atoms): 371 s on 16 vCPUs (Intel Xeon).", "r²SCAN+rVV10 single point on a slab in our DFT code, with a search for lower electronic states, 2 runs (72 to 73 atoms): 113 to 152 s each on 16 vCPUs (AMD EPYC).", "optB88-vdW single point on a slab in our DFT code, with a search for lower electronic states, 2 runs (72 to 73 atoms): 35 to 98 s each on 16 vCPUs (AMD EPYC, Intel Xeon).", "RPBE single point on a slab in our DFT code, with a search for lower electronic states, 2 runs (72 to 73 atoms): 35 to 123 s each on 16 vCPUs (AMD EPYC, Intel Xeon).", "rev-vdW-DF2 force constants of an adsorbate by finite differences in our DFT code (73 atoms): 128 s on 16 vCPUs (AMD EPYC)."]}